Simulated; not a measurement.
{"material": "amorphous SiO₂/largely crystalline HfO₂ with an oxide layer of 50% Ag and 50% Sn", "family": "dipole layers between amorphous silica and largely crystalline hafnia", "design": {"dopant": "Ag", "codopant": "Sn", "share": 50}, "added_cations_1e14_per_cm2": {"Ag": 3.63, "Sn": 3.63}, "method": "Learned potentials made this structure. NEP89 quenched the two films, and PET-MAD relaxed them, and then, with every mass set to 25 u, melted the middle of the stack at 5000 K, held it at 3200 K for 4.5 ps, cooled it to 1400 K in 9 ps and then to 100 K, and relaxed it. r²SCAN at 500 eV (PAW, Γ point, dipole correction) then relaxed it for up to 12 steps, towards 0.12 eV/Å. Atoms tagged 0 stayed where the potentials put them, and those tagged 2 moved as one body. The undoped stacks' and crystalline oxides' values were calculated beforehand in the DFT code, with the same PAW files. A threshold shift is the vacuum step of a blank, which is the same stack with a layer of HfO₂, less this stack's.", "check_against_measurements": "This method missed its check: for six elements, differences between mean shifts were 0.32 V off, where 0.25 was allowed and predicting no change gives 0.44. That supports a large change's direction, and not its size. The other quantities are unchecked. No measured shift was compared for Ag. No measured shift was compared for Sn.", "limits": "There is no silicon channel, gate metal or fixed charge, and the layer was put at the interface by hand. The potentials have no explicit long-range electrostatics. PET-MAD's energies favour large dipoles more than r²SCAN's do, so it probably exaggerates differences between layers. The slab's free faces can set its gap. The melt's height is fixed by an assumed volume for each oxide, which the added thickness mostly repeats.", "note": "This is one small glass. Its step scatters from glass to glass by 0.6 to 1.2 V, depending on the layer, so only the mean of many is a prediction. A state's shares are as the DFT code divides it among the atoms, and another division would give other shares.", "zero_of_the_shifts": "The blank only adds HfO₂ to HfO₂, which should shift nothing, yet its vacuum step lies 0.26 ± 0.05 V from that of the stack with no layer, for an unknown cause. So the zero of these shifts is unsure by about that much, and those from the blank were mostly more negative than the measured ones.", "threshold_shift_of_all_cells_V": {"mean": -0.548, "standard_error": 0.089, "cells": 108, "mean_from_the_stack_with_no_layer": -0.274}, "r2SCAN": {"vacuum_step_hafnia_less_silica_eV": 0.897, "slab_gap_eV": 0.834, "highest_filled_state_shares": {"O": 0.43, "Si": 0.0, "Hf": 0.04, "Sn": 0.0, "Ag": 0.53}, "lowest_empty_state_shares": {"O": 0.56, "Si": 0.06, "Hf": 0.02, "Sn": 0.29, "Ag": 0.07}, "threshold_shift_V": -2.186, "largest_force_left_eV_per_angstrom": 0.522, "dopants": {"Ag": {"effective_coordination_number": 3.21, "oxygen_bond_angstrom": 2.28, "share_of_its_oxygens_on_Si": 0.36, "share_of_its_oxygens_on_Hf": 0.71}, "Sn": {"effective_coordination_number": 4.43, "oxygen_bond_angstrom": 1.998, "share_of_its_oxygens_on_Si": 0.61, "share_of_its_oxygens_on_Hf": 0.44}}, "Si_O_Si_bridges": 40, "oxygens_on_one_Si": 16, "O_O_bonds": 0}, "structure_from_the_learned_potentials": {"cell_angstrom": [10.5, 10.5, 29.0], "elements": "O O O Si O Si Si Si Si O O O Si O O Si O O Si O Si O O Si O Si O Si O Si O O O O O Si O O Si O Si O O O O O O Si O O O O O O O Si O Si Si Si Si O Si O O O O O Si O O O O Hf O Hf Hf O O O O O O O O O Hf Hf O O O Hf O Hf O O O O Hf O Hf O O O Hf O Hf Hf O O O O Hf Hf Hf O Hf Hf O Hf O O O Hf Hf Hf O O O Hf O Hf O O O O O O O O Hf O O O O O Sn Ag Ag Ag O O Sn O O Ag O O O Sn O Sn", "tags": "101001111001011111000011000010001111110101010010000100011110101101010100221221221222211121211122222122112111212212211112111122121221112121111222111111111111111111", "positions_angstrom": [[2.466, 4.848, 10.54], [8.64, 5.703, 7.635], [2.216, 9.823, 9.144], [5.654, 4.928, 6.825], [6.681, 10.021, 8.935], [5.91, 0.949, 9.227], [0.768, 10.33, 15.914], [2.175, 4.658, 12.173], [1.386, 4.667, 9.29], [6.353, 4.644, 8.272], [8.553, 8.902, 7.517], [10.413, 8.853, 12.49], [1.719, 0.686, 8.616], [1.145, 7.887, 10.341], [6.59, 6.266, 11.618], [10.224, 8.355, 10.976], [4.559, 0.495, 10.008], [0.336, 2.139, 12.147], [2.967, 1.622, 6.047], [2.766, 3.223, 5.736], [8.082, 9.222, 9.014], [2.188, 3.916, 8.105], [7.48, 7.723, 9.563], [0.119, 2.292, 10.531], [8.873, 7.211, 5.488], [7.969, 4.474, 8.482], [9.904, 9.843, 5.476], [2.728, 4.519, 6.69], [9.178, 1.683, 10.211], [0.227, 0.651, 6.017], [0.451, 7.987, 6.858], [4.494, 1.259, 5.554], [8.256, 3.052, 12.262], [9.402, 9.379, 9.978], [8.163, 4.997, 10.004], [2.464, 8.324, 9.499], [1.399, 1.562, 9.903], [7.62, 8.447, 12.829], [8.563, 2.838, 6.094], [5.776, 6.753, 14.31], [8.208, 5.837, 6.064], [6.667, 2.027, 10.19], [2.876, 1.287, 7.641], [5.65, 4.387, 13.283], [8.455, 3.114, 7.708], [5.592, 3.574, 5.96], [1.808, 0.707, 14.92], [9.53, 8.482, 6.304], [0.432, 0.506, 7.633], [6.58, 5.996, 6.017], [1.726, 0.815, 5.355], [2.444, 4.288, 15.598], [4.114, 5.325, 6.951], [0.811, 6.047, 8.644], [7.326, 1.817, 5.679], [7.845, 6.515, 10.562], [2.916, 0.109, 12.055], [4.13, 9.964, 11.201], [6.834, 9.845, 12.814], [1.43, 6.865, 7.392], [7.909, 1.85, 11.242], [1.761, 5.754, 6.241], [6.495, 5.781, 13.227], [0.169, 3.775, 9.857], [8.563, 4.352, 5.409], [2.796, 3.237, 12.884], [5.712, 1.647, 7.793], [3.736, 8.463, 10.521], [5.797, 2.002, 6.222], [7.676, 0.426, 11.948], [2.737, 7.598, 8.022], [9.898, 2.016, 5.713], [8.29, 3.165, 21.832], [9.764, 10.164, 23.216], [9.487, 5.229, 16.531], [9.765, 3.164, 23.216], [1.926, 8.414, 22.113], [1.316, 8.447, 19.829], [0.559, 4.912, 23.584], [3.039, 6.664, 21.829], [3.116, 5.728, 12.93], [5.76, 6.666, 21.635], [8.618, 1.415, 23.645], [3.367, 4.914, 23.643], [8.288, 6.667, 21.832], [4.432, 2.879, 17.959], [3.416, 4.76, 17.716], [0.515, 3.935, 16.433], [0.559, 8.415, 23.587], [9.771, 0.233, 15.446], [5.759, 10.164, 21.635], [0.476, 10.341, 19.455], [9.86, 4.916, 19.585], [0.692, 6.499, 19.507], [0.513, 3.163, 21.628], [5.808, 1.414, 23.592], [3.042, 3.164, 21.828], [8.619, 8.416, 23.645], [4.513, 3.163, 23.219], [1.121, 0.233, 17.474], [7.177, 1.415, 22.12], [3.366, 1.415, 23.642], [0.005, 6.297, 14.394], [7.155, 6.365, 17.621], [7.178, 4.915, 22.118], [7.147, 3.299, 17.949], [5.7, 6.886, 16.378], [8.243, 1.521, 18.478], [0.51, 10.163, 21.629], [8.81, 8.114, 15.483], [0.511, 6.665, 21.63], [8.62, 4.917, 23.644], [7.885, 8.275, 18.37], [7.175, 8.416, 22.122], [1.928, 4.912, 22.113], [9.03, 9.98, 18.411], [0.067, 7.062, 16.312], [9.565, 4.154, 13.324], [1.834, 4.914, 19.997], [4.51, 10.164, 23.219], [9.678, 7.279, 18.247], [6.593, 8.756, 16.822], [4.474, 4.934, 19.353], [8.348, 4.838, 18.27], [1.927, 1.414, 22.112], [9.764, 6.665, 23.216], [7.034, 8.333, 20.011], [5.808, 4.913, 23.589], [1.378, 5.968, 17.481], [4.511, 6.663, 23.219], [5.763, 3.163, 21.634], [5.75, 3.377, 19.514], [10.359, 3.136, 14.734], [9.283, 6.976, 11.252], [3.366, 8.414, 23.641], [4.977, 4.834, 16.109], [0.559, 1.415, 23.584], [7.149, 4.795, 19.98], [1.024, 8.734, 15.837], [7.317, 0.962, 16.801], [0.556, 3.123, 19.549], [3.038, 10.164, 21.829], [8.287, 10.165, 21.832], [5.807, 8.414, 23.594], [5.384, 9.616, 12.13], [0.598, 4.791, 12.297], [7.931, 9.977, 15.729], [4.495, 6.153, 10.695], [5.709, 2.378, 16.127], [3.093, 1.242, 17.767], [6.653, 10.417, 14.301], [4.08, 6.827, 17.407], [9.235, 7.581, 13.566], [9.779, 1.476, 19.829], [8.108, 5.655, 13.569], [4.952, 7.157, 19.607], [6.897, 1.596, 19.909], [1.761, 1.369, 19.949], [9.714, 3.01, 17.83], [1.896, 1.406, 13.119], [1.769, 3.365, 17.919], [3.974, 4.61, 14.387]]}, "structure_after_r2SCAN": {"cell_angstrom": [10.5, 10.5, 29.0], "elements": "O O O Si O Si Si Si Si O O O Si O O Si O O Si O Si O O Si O Si O Si O Si O O O O O Si O O Si O Si O O O O O O Si O O O O O O O Si O Si Si Si Si O Si O O O O O Si O O O O Hf O Hf Hf O O O O O O O O O Hf Hf O O O Hf O Hf O O O O Hf O Hf O O O Hf O Hf Hf O O O O Hf Hf Hf O Hf Hf O Hf O O O Hf Hf Hf O O O Hf O Hf O O O O O O O O Hf O O O O O Sn Ag Ag Ag O O Sn O O Ag O O O Sn O Sn", "tags": "101001111001011111000011000010001111110101010010000100011110101101010100221221221222211121211122222122112111212212211112111122121221112121111222111111111111111111", "positions_angstrom": [[2.481, 5.029, 10.521], [8.64, 5.703, 7.635], [2.312, 9.844, 9.083], [5.654, 4.928, 6.825], [6.681, 10.021, 8.935], [5.944, 0.963, 9.227], [1.123, 10.801, 15.856], [2.319, 4.752, 12.157], [1.436, 4.71, 9.313], [6.353, 4.644, 8.272], [8.553, 8.902, 7.517], [10.492, 9.002, 12.387], [1.719, 0.686, 8.616], [1.216, 7.937, 10.305], [6.841, 6.247, 11.742], [10.287, 8.402, 10.92], [4.647, 0.536, 10.096], [0.389, 2.22, 12.184], [2.967, 1.622, 6.047], [2.766, 3.223, 5.736], [8.082, 9.222, 9.014], [2.188, 3.916, 8.105], [7.51, 7.724, 9.603], [0.176, 2.321, 10.556], [8.873, 7.211, 5.488], [7.969, 4.474, 8.482], [9.904, 9.843, 5.476], [2.728, 4.519, 6.69], [9.26, 1.694, 10.203], [0.227, 0.651, 6.017], [0.451, 7.987, 6.858], [4.494, 1.259, 5.554], [8.232, 2.957, 12.259], [9.445, 9.392, 9.906], [8.209, 4.994, 9.997], [2.533, 8.355, 9.485], [1.419, 1.544, 9.923], [7.831, 8.436, 12.795], [8.563, 2.838, 6.094], [6.144, 7.013, 14.402], [8.208, 5.837, 6.064], [6.755, 2.068, 10.103], [2.876, 1.287, 7.641], [5.896, 4.59, 13.562], [8.455, 3.114, 7.708], [5.592, 3.574, 5.96], [2.166, 1.172, 14.882], [9.53, 8.482, 6.304], [0.432, 0.506, 7.633], [6.58, 5.996, 6.017], [1.726, 0.815, 5.355], [2.446, 4.375, 15.084], [4.114, 5.325, 6.951], [0.811, 6.047, 8.644], [7.326, 1.817, 5.679], [7.981, 6.525, 10.582], [3.012, 0.124, 12.098], [4.238, 9.98, 11.27], [6.994, 9.812, 12.811], [1.43, 6.865, 7.392], [7.95, 1.801, 11.179], [1.761, 5.754, 6.241], [6.812, 5.942, 13.389], [0.238, 3.807, 9.922], [8.563, 4.352, 5.409], [2.989, 3.291, 12.54], [5.712, 1.647, 7.793], [3.806, 8.524, 10.514], [5.797, 2.002, 6.222], [7.684, 0.333, 11.75], [2.737, 7.598, 8.022], [9.898, 2.016, 5.713], [8.814, 3.701, 21.777], [10.288, 10.7, 23.162], [10.008, 5.717, 16.504], [10.289, 3.7, 23.162], [2.45, 8.95, 22.058], [1.777, 8.982, 19.756], [1.084, 5.448, 23.529], [3.563, 7.2, 21.774], [3.316, 5.838, 12.855], [6.284, 7.202, 21.58], [9.142, 1.951, 23.59], [3.891, 5.45, 23.588], [8.812, 7.203, 21.778], [4.721, 3.496, 18.122], [3.71, 5.408, 18.13], [0.788, 4.242, 16.254], [1.083, 8.951, 23.532], [10.164, 0.577, 15.233], [6.283, 10.7, 21.581], [1.027, 10.899, 19.414], [10.33, 5.413, 19.508], [1.102, 7.048, 19.481], [1.037, 3.699, 21.574], [6.332, 1.95, 23.537], [3.566, 3.7, 21.773], [9.143, 8.952, 23.59], [5.037, 3.699, 23.164], [1.408, 0.832, 17.394], [7.701, 1.951, 22.066], [3.89, 1.951, 23.587], [0.578, 6.904, 14.43], [7.538, 6.804, 17.479], [7.702, 5.451, 22.064], [7.512, 3.838, 17.839], [5.957, 7.407, 16.456], [8.604, 2.01, 18.282], [1.034, 10.699, 21.575], [9.168, 8.527, 15.52], [1.035, 7.201, 21.575], [9.144, 5.453, 23.589], [8.273, 8.715, 18.254], [7.699, 8.952, 22.067], [2.453, 5.448, 22.058], [9.206, 10.489, 17.929], [0.576, 7.566, 16.328], [9.642, 4.028, 13.199], [2.344, 5.447, 19.901], [5.034, 10.7, 23.165], [10.091, 7.789, 18.232], [6.878, 9.243, 16.793], [4.976, 5.5, 19.584], [8.765, 5.329, 18.201], [2.451, 1.951, 22.058], [10.288, 7.201, 23.161], [7.627, 8.876, 19.963], [6.332, 5.45, 23.534], [1.917, 6.616, 17.526], [5.035, 7.199, 23.164], [6.287, 3.699, 21.58], [6.226, 3.918, 19.506], [10.254, 3.336, 14.819], [9.445, 6.984, 11.16], [3.89, 8.95, 23.586], [4.83, 5.526, 16.244], [1.083, 1.951, 23.529], [7.674, 5.307, 19.913], [1.52, 9.245, 15.892], [7.711, 1.617, 16.486], [0.92, 3.626, 19.475], [3.562, 10.7, 21.774], [8.812, 10.701, 21.778], [6.331, 8.95, 23.539], [5.479, 9.56, 12.211], [0.751, 4.872, 12.455], [8.322, 10.431, 15.742], [4.711, 6.505, 11.103], [5.815, 2.545, 16.487], [3.464, 1.764, 17.642], [6.996, 10.506, 14.24], [4.52, 7.449, 17.738], [9.507, 7.785, 13.67], [10.193, 1.876, 19.651], [8.456, 5.73, 13.634], [5.353, 7.977, 19.691], [7.369, 2.118, 19.799], [2.229, 1.912, 19.877], [10.037, 3.49, 17.792], [2.111, 1.598, 13.022], [2.068, 3.919, 17.821], [4.161, 4.987, 14.492]]}, "run_times": ["melt and quench of 2 cells with the learned potential PET-MAD, 64 runs (162 atoms): 2,588 to 4,811 s each on 4 vCPUs (AMD EPYC, Intel Xeon).", "r²SCAN relaxation, 127 runs (162 atoms): 123 to 1,212 s each on 16 vCPUs (AMD EPYC, Intel Xeon).", "HSE06 single point, 3 runs (162 atoms): 427 to 565 s each on 16 vCPUs (AMD EPYC)."]}